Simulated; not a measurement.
{"formula": "BaUSi2O8", "space_group": "Cmcm", "property": "phonon spectrum", "method": {"name": "harmonic phonons by finite displacements in r²SCAN", "program": "Our DFT code for the forces and phonopy 4.13 for the interpolation, with our own scripts for the force constants and sums", "known_error": "In our tests of r²SCAN, 11 of 136 crystals with a measured structure had an imaginary mode, and in 7 crystals whose lowest mode was at 20i to 73i cm⁻¹, VASP's lay within 9 cm⁻¹ of it."}, "notes": ["The force constants are from frozen waves at 6 distinct wavevectors, on a superlattice that is at least 11 Å across.", "The LO–TO splitting is from Born charges and ε∞ found by perturbation theory in our DFT code with r²SCAN.", "The optical frequencies at Γ are without the shift of the longitudinal modes.", "The zone's boundary is listed only where a wave doubles the cell.", "The dispersion's lines are in the reciprocal axes of the conventional cell, and run from Γ up to the wave that doubles the primitive cell. A point with * is interpolated, which is least sure for the lowest branches, and can make a real mode imaginary. At ζ = 0 the longitudinal modes have their shift for that direction.", "A negative frequency is an imaginary one.", "Wavevectors q are in the reciprocal axes of the conventional cell. After ≡ comes the shortest equivalent one.", "The vibrations are calculated without spin–orbit coupling, which can shift them with such heavy atoms.", "The remaining notes are on the crystal's structure and ground state.", "Where empty 5f levels set the gap, that in r²SCAN can be far narrower than a hybrid functional's, and we haven't tested it against measurement.", "With spin–orbit coupling a gap in r²SCAN is usually too narrow, so it needn't be nearer the real one than the gap without."], "caution": "Some of these results are doubtful; see the notes after them.", "structure": {"cell": {"a": 5.693, "b": 16.42, "c": 7.656}, "sites": [["Ba", "4c", 0, 0.2901, 0.25], ["U", "4c", 0, 0.6216, 0.25], ["Si", "8f", 0, 0.0957, 0.5409], ["O", "4a", 0, 0, 0], ["O", "4c", 0, 0.5115, 0.25], ["O", "4c", 0, 0.733, 0.25], ["O", "4c", 0, 0.8935, 0.25], ["O", "16h", 0.2307, 0.1405, 0.0365]], "relaxed_in": "r²SCAN", "starting_structure": "a calculated one from the Materials Project"}, "values": {"has_imaginary_modes": true, "most_imaginary_frequency_cm-1": -85, "most_imaginary_at": "q = (0, 0, 1/2)", "highest_frequency_cm-1": 1258, "optical_frequencies_at_gamma_cm-1": [-58, 24, 31, 48, 50, 58, 60, 67, 70, 79, 82, 85, 86, 91, 102, 103, 120, 163, 164, 168, 172, 178, 194, 204, 209, 248, 265, 273, 278, 279, 296, 299, 319, 325, 343, 349, 350, 364, 370, 378, 411, 417, 427, 451, 464, 466, 494, 500, 506, 609, 663, 675, 741, 786, 792, 843, 865, 894, 906, 907, 917, 917, 933, 993, 1016, 1124, 1178, 1197, 1208], "highest_longitudinal_frequency_at_gamma_cm-1": 1258, "frequencies_at_zone_boundary_cm-1": {"q = (0, 0, 1/2)": [-85, -85, 27, 27, 43, 43, 59, 59, 63, 63, 90, 90, 96, 96, 106, 106, 115, 115, 151, 151, 155, 155, 164, 164, 180, 180, 203, 203, 261, 261, 268, 268, 274, 274, 311, 311, 332, 332, 356, 356, 367, 367, 374, 374, 464, 464, 474, 474, 496, 496, 498, 498, 623, 623, 713, 713, 785, 785, 851, 851, 907, 907, 916, 916, 966, 966, 981, 981, 1169, 1169, 1216, 1216], "q = (1, 0, 1/2) ≡ (0, 1, 1/2)": [-85, -85, 42, 42, 48, 48, 53, 53, 63, 63, 78, 78, 107, 107, 108, 108, 122, 122, 152, 152, 154, 154, 167, 167, 180, 180, 201, 201, 260, 260, 274, 274, 275, 275, 298, 298, 330, 330, 354, 354, 361, 361, 382, 382, 462, 462, 464, 464, 496, 496, 500, 500, 623, 623, 739, 739, 764, 764, 858, 858, 907, 907, 916, 916, 958, 958, 984, 984, 1160, 1160, 1227, 1227], "q = (1/2, 1/2, 1/2)": [-65, -65, 29, 29, 54, 54, 64, 64, 69, 69, 89, 89, 97, 97, 112, 112, 126, 126, 162, 162, 172, 172, 182, 182, 196, 196, 209, 209, 246, 246, 263, 263, 280, 280, 302, 302, 321, 321, 340, 340, 372, 372, 391, 391, 452, 452, 467, 467, 486, 486, 518, 518, 618, 618, 722, 722, 765, 765, 849, 849, 904, 904, 931, 931, 964, 964, 1024, 1024, 1155, 1155, 1200, 1200], "q = (1, 0, 0) ≡ (0, 1, 0)": [-58, -19, -15, 32, 44, 44, 46, 47, 53, 59, 63, 70, 77, 77, 79, 86, 107, 115, 128, 131, 156, 167, 167, 174, 180, 197, 204, 209, 256, 270, 277, 280, 283, 289, 296, 304, 325, 326, 339, 352, 355, 368, 402, 414, 419, 427, 449, 466, 477, 493, 507, 520, 614, 665, 675, 765, 780, 785, 875, 877, 894, 905, 907, 916, 918, 932, 999, 1021, 1124, 1176, 1198, 1258], "q = (1/2, 1/2, 0)": [28, 47, 50, 55, 57, 59, 66, 72, 82, 90, 99, 101, 102, 102, 116, 125, 133, 135, 137, 142, 152, 156, 169, 174, 193, 203, 208, 222, 229, 253, 261, 274, 274, 277, 307, 323, 328, 328, 340, 349, 357, 360, 396, 409, 410, 424, 460, 469, 478, 499, 512, 514, 609, 668, 675, 745, 765, 778, 846, 854, 884, 924, 925, 926, 935, 994, 1027, 1044, 1124, 1174, 1194, 1201]}, "dispersion_cm-1": {"(ζ, 0, 0)": {"ζ = 0": [-58, 0, 0, 0, 24, 34, 48, 50, 58, 67, 70, 79, 80, 82, 85, 86, 91, 102, 104, 120, 163, 164, 168, 172, 178, 194, 209, 227, 248, 265, 273, 279, 296, 299, 314, 319, 325, 343, 349, 350, 369, 378, 388, 411, 417, 427, 451, 464, 466, 494, 500, 510, 609, 663, 675, 741, 786, 792, 843, 865, 893, 906, 907, 917, 933, 993, 1016, 1048, 1124, 1178, 1197, 1208], "ζ = 1/2*": [32, 47, 49, 56, 57, 65, 65, 68, 73, 90, 99, 101, 102, 106, 116, 127, 134, 136, 137, 142, 149, 156, 170, 174, 193, 202, 208, 223, 229, 253, 261, 273, 273, 276, 312, 323, 325, 329, 344, 344, 358, 358, 400, 407, 410, 424, 460, 469, 478, 501, 511, 513, 610, 668, 675, 747, 759, 784, 843, 857, 884, 924, 924, 926, 935, 994, 1026, 1046, 1124, 1174, 1194, 1201], "ζ = 1": [-58, -19, -15, 32, 44, 44, 46, 47, 53, 59, 63, 70, 77, 77, 79, 86, 107, 115, 128, 131, 156, 167, 167, 174, 180, 197, 204, 209, 256, 270, 277, 280, 283, 289, 296, 304, 325, 326, 339, 352, 355, 368, 402, 414, 419, 427, 449, 466, 477, 493, 507, 520, 614, 665, 675, 765, 780, 785, 875, 877, 894, 905, 907, 916, 918, 932, 999, 1021, 1124, 1176, 1198, 1258]}, "(0, ζ, 0)": {"ζ = 0": [-58, 0, 0, 0, 24, 31, 48, 50, 58, 60, 67, 70, 79, 85, 86, 91, 101, 103, 113, 120, 163, 168, 169, 172, 178, 194, 204, 209, 248, 265, 273, 278, 279, 296, 299, 319, 325, 343, 349, 350, 364, 370, 378, 412, 417, 427, 451, 464, 466, 494, 506, 548, 609, 666, 675, 741, 786, 794, 865, 886, 893, 906, 907, 917, 917, 933, 1006, 1016, 1124, 1178, 1197, 1258], "ζ = 1/2*": [-58, -6, 14, 23, 28, 40, 48, 50, 55, 61, 62, 70, 75, 79, 80, 87, 105, 111, 125, 126, 160, 165, 168, 173, 179, 196, 204, 209, 252, 267, 275, 279, 280, 294, 296, 312, 329, 336, 339, 352, 359, 366, 392, 415, 416, 427, 450, 465, 472, 494, 506, 534, 612, 666, 675, 751, 783, 792, 867, 884, 894, 905, 907, 916, 918, 932, 1002, 1019, 1124, 1177, 1197, 1258], "ζ = 1": [-58, -19, -15, 32, 44, 44, 46, 47, 53, 59, 63, 70, 77, 77, 79, 86, 107, 115, 128, 131, 156, 167, 167, 174, 180, 197, 204, 209, 256, 270, 277, 280, 283, 289, 296, 304, 325, 326, 339, 352, 355, 368, 402, 414, 419, 427, 449, 466, 477, 493, 507, 520, 614, 665, 675, 765, 780, 785, 875, 877, 894, 905, 907, 916, 918, 932, 999, 1021, 1124, 1176, 1198, 1258]}, "(0, 0, ζ)": {"ζ = 0": [-58, 0, 0, 0, 31, 36, 48, 50, 58, 60, 67, 70, 79, 82, 86, 91, 102, 102, 103, 120, 163, 164, 168, 172, 179, 204, 207, 209, 248, 265, 278, 279, 289, 299, 303, 319, 325, 343, 349, 350, 364, 369, 378, 411, 417, 451, 459, 464, 494, 500, 506, 508, 609, 663, 675, 741, 786, 792, 843, 865, 906, 907, 917, 917, 933, 940, 993, 1016, 1155, 1178, 1208, 1222], "ζ = 1/4*": [-77, -66, 19, 29, 32, 41, 52, 56, 58, 69, 71, 77, 87, 95, 96, 104, 113, 116, 120, 122, 150, 167, 173, 181, 188, 192, 192, 199, 254, 265, 272, 274, 280, 292, 303, 317, 327, 347, 351, 354, 360, 361, 375, 390, 452, 456, 466, 466, 493, 498, 503, 506, 612, 644, 692, 732, 785, 789, 845, 860, 906, 907, 916, 917, 948, 949, 986, 1006, 1160, 1176, 1210, 1221], "ζ = 11/24*": [-86, -84, 26, 28, 42, 43, 58, 60, 61, 64, 89, 90, 94, 98, 104, 107, 113, 117, 148, 150, 153, 159, 163, 167, 178, 182, 201, 204, 259, 264, 268, 269, 272, 277, 310, 312, 331, 334, 355, 357, 365, 368, 370, 377, 463, 465, 473, 474, 495, 497, 497, 499, 621, 626, 709, 716, 785, 785, 850, 853, 907, 907, 916, 916, 963, 967, 978, 985, 1167, 1170, 1215, 1217], "ζ = 1/2": [-85, -85, 27, 27, 43, 43, 59, 59, 63, 63, 90, 90, 96, 96, 106, 106, 115, 115, 151, 151, 155, 155, 164, 164, 180, 180, 203, 203, 261, 261, 268, 268, 274, 274, 311, 311, 332, 332, 356, 356, 367, 367, 374, 374, 464, 464, 474, 474, 496, 496, 498, 498, 623, 623, 713, 713, 785, 785, 851, 851, 907, 907, 916, 916, 966, 966, 981, 981, 1169, 1169, 1216, 1216]}}, "density_of_states": {"bin_width_cm-1": 100, "percent_of_modes": [18, 17, 11, 13, 9, 3, 4, 5, 4, 8, 2, 3, 2], "percent_imaginary": 2.0}, "mean_frequency_cm-1": null, "zero_point_energy_meV_per_atom": null, "vibrational_entropy_J_per_K_mol_atoms": null, "isochoric_heat_capacity_J_per_K_mol_atoms": null}, "ground_state": {"method": "r²SCAN", "program": "our DFT code", "energy_above_hull_meV_per_atom": 6, "magnetic_order": "none"}, "notes_on_the_results": {"notes": ["There are imaginary modes at 5 of the 6 wavevectors that were calculated. The lowest calculated mode is 85i cm⁻¹ at q = (0, 0, 1/2). It has 91% of its kinetic energy on O. O moves furthest. So the crystal would distort at 0 K, unless zero-point motion prevents it. Heat can make such a structure stable, which harmonic phonons can't show.", "The sums over the modes don't count as values, since they need every mode to be real. With every imaginary mode, which is 2.0% of all, taken as a real one of the same size, the sums over the zone give a mean frequency of 420 cm⁻¹, a zero-point energy of 78.2 meV per atom, and at 298 K an entropy of 22.7 and a heat capacity of 17.6 J/(K·mol of atoms). The lowest gap in the spectrum runs from 548 to 607 cm⁻¹."]}, "run_times": {"this_property": ["Our DFT code, r²SCAN single point (24 atoms, 48 k-points): 26 s on 4 vCPUs (AMD EPYC).", "Our DFT code, r²SCAN single point, 98 runs: from 10 s (24 atoms, 48 k-points) to 30 s (48 atoms, 24 k-points) on 16 vCPUs (AMD EPYC), summing to 31 min.", "Our DFT code, r²SCAN DFPT permittivity and Born charges with their ground state (24 atoms, 48 k-points, 48-point k-mesh for the field's response in a reduced basis): 3.7 min on 16 vCPUs (AMD EPYC).", "phonopy, phonon spectrum and thermal properties from given force constants (24 atoms): 6 s on 4 vCPUs (AMD EPYC).", "phonopy, phonon density of states from given force constants (24 atoms): 3 s on 4 vCPUs (AMD EPYC).", "phonopy, phonon dispersion from given force constants (24 atoms): 2 s on 4 vCPUs (AMD EPYC).", "Together these used 9.4 vCPU-hours."]}}